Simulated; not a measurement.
{"material": "amorphous SiO₂/largely crystalline HfO₂ with an oxide layer of 50% Pr and 50% W", "family": "dipole layers between amorphous silica and largely crystalline hafnia", "design": {"dopant": "Pr", "codopant": "W", "share": 50}, "added_cations_1e14_per_cm2": {"Pr": 3.63, "W": 3.63}, "method": "Learned potentials made this structure. NEP89 quenched the two films, and PET-MAD relaxed them, and then, with every mass set to 25 u, melted the middle of the stack at 5000 K, held it at 3200 K for 4.5 ps, cooled it to 1400 K in 9 ps and then to 100 K, and relaxed it. r²SCAN in our DFT code at 500 eV (PAW, Γ point, dipole correction) then relaxed it for up to 12 steps, towards 0.12 eV/Å. Atoms tagged 0 stayed where the potentials put them, and those tagged 2 moved as one body. The undoped stacks' and crystalline oxides' values were calculated beforehand in our DFT code, with the same PAW files. A threshold shift is the vacuum step of a blank, which is the same stack with a layer of HfO₂, less this stack's. The learned potential is poor for open 4f shells, so it melted La in place of Pr, and only the DFT relaxation tells the two apart. There Pr is trivalent, with its 4f electrons held in the core, so their levels are left out of the gap.", "check_against_measurements": "This method missed its check: for six elements, differences between mean shifts were 0.32 V off, where 0.25 was allowed and predicting no change gives 0.44. That supports a large change's direction, and not its size. The other quantities are unchecked. No measured shift was compared for Pr. No measured shift was compared for W.", "limits": "There is no silicon channel, gate metal or fixed charge, and the layer was put at the interface by hand. The potentials have no explicit long-range electrostatics. PET-MAD's energies favour large dipoles more than r²SCAN's do, so it probably exaggerates differences between layers. The slab's free faces can set its gap. The melt's height is fixed by an assumed volume for each oxide, which the added thickness mostly repeats.", "note": "This is one small glass. Its step scatters from glass to glass by 0.6 to 1.2 V, depending on the layer, so only the mean of many is a prediction. A state's shares are as our DFT code divides it among the atoms, and another division would give other shares.", "caution": "Some of these results are doubtful; see the notes after them.", "zero_of_the_shifts": "The blank only adds HfO₂ to HfO₂, which should shift nothing, yet its vacuum step lies 0.26 ± 0.05 V from that of the stack with no layer, for an unknown cause. So the zero of these shifts is unsure by about that much, and those from the blank were mostly more negative than the measured ones.", "threshold_shift_of_all_cells_V": {"mean": -0.408, "standard_error": 0.081, "cells": 127, "mean_from_the_stack_with_no_layer": -0.145}, "r2SCAN": {"vacuum_step_hafnia_less_silica_eV": -1.293, "slab_gap_eV": 3.297, "highest_filled_state_shares": {"O": 0.95, "Si": 0.03, "Hf": 0.0, "W": 0.0, "Pr": 0.01}, "lowest_empty_state_shares": {"O": 0.39, "Si": 0.01, "Hf": 0.04, "W": 0.54, "Pr": 0.02}, "threshold_shift_V": -0.635, "largest_force_left_eV_per_angstrom": 0.116, "dopants": {"Pr": {"effective_coordination_number": 5.68, "oxygen_bond_angstrom": 2.417, "share_of_its_oxygens_on_Si": 0.53, "share_of_its_oxygens_on_Hf": 0.16}, "W": {"effective_coordination_number": 4.32, "oxygen_bond_angstrom": 1.815, "share_of_its_oxygens_on_Si": 0.22, "share_of_its_oxygens_on_Hf": 0.44}}, "Si_O_Si_bridges": 42, "oxygens_on_one_Si": 12, "O_O_bonds": 0}, "structure_from_the_learned_potentials": {"cell_angstrom": [10.5, 10.5, 30.0], "elements": "O O O O Si O O Si Si Si O O Si O O O O Si Si O O O O O Si Si O Si O O O O O Si Si Si O Si Si Si Si O O O O O O Si O O O O O O O O O O Si Si Si O O Si O O Si O O O Si O O O O O Hf O O Hf O O O O Hf O O O O O O O Hf O Hf O Hf O O Hf O O Hf Hf Hf Hf O Hf Hf O O Hf O O Hf O O O O O O Hf Hf O Hf O O O O O Hf Hf Hf O O Hf O Hf O O Hf O O O W O Pr O Pr O O O O O O O Pr O O O O O Pr W W W O O O O", "tags": "10110100000110001001000101100101011111111000110110010101111011101001000121111222212212211111221112221112111221121212212121112112121222221221122211111111111111111111111111", "positions_angstrom": [[0.508, 5.591, 10.569], [8.428, 9.501, 7.406], [1.128, 2.485, 9.715], [7.066, 1.45, 16.425], [6.46, 1.243, 5.929], [2.06, 10.176, 16.242], [7.334, 5.438, 5.646], [0.918, 10.482, 6.444], [5.293, 10.36, 8.174], [8.407, 6.592, 6.105], [3.147, 2.494, 6.012], [0.833, 8.985, 12.664], [6.71, 9.795, 10.551], [2.041, 4.934, 5.983], [6.105, 4.55, 7.896], [6.341, 0.931, 7.522], [5.345, 10.286, 9.79], [0.314, 2.493, 8.256], [7.405, 8.448, 8.101], [1.914, 9.794, 10.351], [0.814, 1.424, 7.166], [8.409, 8.034, 5.274], [5.873, 8.886, 7.713], [4.65, 5.442, 9.861], [0.693, 5.272, 6.85], [8.805, 8.11, 15.896], [5.148, 1.67, 12.508], [3.574, 0.929, 6.058], [9.287, 2.164, 8.649], [5.151, 2.961, 10.039], [3.861, 0.274, 7.533], [3.282, 9.822, 12.9], [2.281, 0.068, 5.545], [0.712, 9.435, 9.285], [0.437, 7.836, 13.762], [1.186, 5.306, 12.017], [8.651, 3.843, 16.747], [1.107, 6.706, 9.566], [9.095, 1.195, 9.94], [4.766, 4.639, 13.985], [1.958, 10.01, 11.993], [7.872, 6.982, 7.597], [10.147, 10.115, 5.495], [5.003, 0.852, 5.259], [6.646, 9.547, 12.125], [0.143, 7.983, 9.668], [0.218, 3.897, 7.515], [5.563, 3.008, 11.656], [1.571, 1.139, 12.119], [9.927, 5.966, 6.079], [1.153, 6.205, 8.078], [4.677, 7.419, 11.54], [7.592, 0.254, 5.269], [0.513, 6.324, 13.112], [3.555, 4.084, 8.023], [7.65, 0.672, 10.421], [2.628, 7.146, 9.875], [6.442, 10.297, 18.625], [0.774, 2.335, 11.334], [6.264, 4.364, 6.264], [3.74, 6.384, 10.788], [10.017, 10.435, 9.633], [9.468, 8.218, 14.383], [4.898, 4.13, 8.937], [9.682, 1.89, 11.32], [6.743, 2.852, 5.815], [3.355, 4.049, 6.397], [0.973, 3.691, 12.216], [0.94, 9.397, 7.647], [4.732, 4.597, 5.709], [8.635, 9.6, 5.796], [7.452, 8.617, 9.715], [4.602, 9.579, 22.925], [5.946, 0.828, 20.826], [0.698, 7.9, 20.829], [5.939, 4.417, 20.859], [9.787, 4.362, 19.485], [7.371, 0.833, 24.685], [2.073, 9.577, 22.719], [0.831, 2.579, 24.307], [7.371, 7.835, 24.697], [4.131, 4.444, 17.27], [7.37, 4.328, 24.691], [4.928, 4.333, 24.734], [4.581, 0.959, 19.284], [4.927, 7.827, 24.736], [4.606, 2.581, 22.92], [5.441, 8.35, 17.178], [3.169, 4.992, 14.459], [8.467, 4.379, 21.053], [3.197, 4.265, 21.078], [3.262, 7.789, 21.002], [6.076, 2.58, 24.314], [9.849, 9.579, 22.928], [4.44, 4.285, 19.424], [0.679, 4.337, 20.96], [7.045, 2.634, 20.62], [4.929, 0.832, 24.736], [7.322, 6.088, 22.736], [6.074, 9.579, 24.317], [9.797, 1.016, 17.271], [3.216, 5.994, 19.236], [9.722, 1.003, 19.364], [0.826, 6.08, 24.31], [1.848, 2.551, 20.605], [2.07, 9.528, 20.562], [0.771, 0.667, 20.591], [3.488, 7.83, 23.205], [6.07, 6.08, 24.317], [0.443, 6.036, 19.098], [5.12, 3.363, 14.917], [8.735, 7.831, 23.218], [3.227, 2.55, 19.127], [7.32, 9.581, 22.732], [7.071, 6.149, 20.531], [4.605, 6.082, 22.917], [10.183, 4.333, 24.738], [8.45, 2.632, 19.145], [2.124, 7.833, 24.683], [8.484, 0.904, 21.059], [9.851, 6.083, 22.924], [1.799, 6.084, 20.656], [7.244, 9.659, 20.549], [3.239, 0.838, 21.04], [3.491, 4.331, 23.202], [3.666, 9.586, 19.217], [5.741, 2.694, 19.015], [2.078, 2.582, 22.719], [5.996, 8.004, 20.307], [2.124, 4.327, 24.676], [4.373, 7.64, 19.057], [3.493, 0.83, 23.202], [8.739, 4.332, 23.217], [10.184, 0.831, 24.736], [9.853, 2.583, 22.924], [0.829, 9.577, 24.309], [8.451, 7.804, 21.031], [8.741, 0.831, 23.214], [2.124, 0.828, 24.673], [5.73, 5.94, 18.818], [9.817, 7.765, 19.339], [2.075, 6.086, 22.723], [10.182, 7.828, 24.741], [7.326, 2.586, 22.73], [8.707, 2.097, 16.347], [7.894, 6.818, 16.004], [3.882, 1.174, 14.53], [4.858, 4.286, 12.41], [6.596, 5.211, 16.628], [2.946, 7.743, 17.329], [1.023, 9.111, 18.646], [5.642, 10.117, 14.908], [4.637, 0.614, 17.074], [1.402, 7.864, 15.08], [9.134, 1.954, 14.638], [7.155, 3.074, 11.874], [5.14, 8.202, 13.47], [8.865, 9.606, 19.253], [8.444, 6.09, 19.047], [5.577, 5.958, 14.448], [7.859, 9.415, 16.223], [2.758, 5.627, 11.879], [7.518, 1.226, 12.994], [6.071, 9.976, 16.792], [1.525, 8.65, 16.837], [2.763, 4.204, 16.095], [1.332, 4.929, 16.685], [0.449, 2.704, 19.099], [2.361, 2.513, 15.786], [10.04, 8.073, 17.004]]}, "structure_after_r2SCAN": {"cell_angstrom": [10.5, 10.5, 30.0], "elements": "O O O O Si O O Si Si Si O O Si O O O O Si Si O O O O O Si Si O Si O O O O O Si Si Si O Si Si Si Si O O O O O O Si O O O O O O O O O O Si Si Si O O Si O O Si O O O Si O O O O O Hf O O Hf O O O O Hf O O O O O O O Hf O Hf O Hf O O Hf O O Hf Hf Hf Hf O Hf Hf O O Hf O O Hf O O O O O O Hf Hf O Hf O O O O O Hf Hf Hf O O Hf O Hf O O Hf O O O W O Pr O Pr O O O O O O O Pr O O O O O Pr W W W O O O O", "tags": "10110100000110001001000101100101011111111000110110010101111011101001000121111222212212211111221112221112111221121212212121112112121222221221122211111111111111111111111111", "positions_angstrom": [[0.468, 5.586, 10.517], [8.428, 9.501, 7.406], [1.139, 2.508, 9.699], [7.441, 1.825, 15.714], [6.46, 1.243, 5.929], [2.282, 10.477, 15.666], [7.334, 5.438, 5.646], [0.918, 10.482, 6.444], [5.293, 10.36, 8.174], [8.407, 6.592, 6.105], [3.147, 2.494, 6.012], [1.029, 8.984, 12.414], [6.736, 9.81, 10.521], [2.041, 4.934, 5.983], [6.105, 4.55, 7.896], [6.341, 0.931, 7.522], [5.354, 10.285, 9.79], [0.314, 2.493, 8.256], [7.405, 8.448, 8.101], [2.027, 9.889, 10.208], [0.814, 1.424, 7.166], [8.409, 8.034, 5.274], [5.873, 8.886, 7.713], [4.692, 5.496, 9.779], [0.693, 5.272, 6.85], [9.031, 8.411, 15.602], [5.232, 1.808, 12.427], [3.574, 0.929, 6.058], [9.287, 2.164, 8.649], [5.219, 2.975, 10.006], [3.861, 0.274, 7.533], [3.433, 9.938, 12.766], [2.281, 0.068, 5.545], [0.752, 9.456, 9.271], [0.621, 7.886, 13.531], [1.201, 5.255, 11.92], [8.99, 4.204, 16.049], [1.103, 6.717, 9.559], [9.114, 1.186, 9.928], [4.951, 4.875, 13.778], [2.118, 10.078, 11.844], [7.872, 6.982, 7.597], [10.147, 10.115, 5.495], [5.003, 0.852, 5.259], [6.703, 9.567, 12.094], [0.178, 8.016, 9.686], [0.218, 3.897, 7.515], [5.728, 3.103, 11.579], [1.677, 1.177, 12.054], [9.927, 5.966, 6.079], [1.153, 6.205, 8.078], [4.61, 7.368, 11.598], [7.592, 0.254, 5.269], [0.654, 6.343, 13.014], [3.555, 4.084, 8.023], [7.664, 0.679, 10.396], [2.618, 7.156, 9.896], [6.886, 10.854, 18.154], [0.784, 2.329, 11.31], [6.264, 4.364, 6.264], [3.748, 6.349, 10.75], [10.041, 10.432, 9.626], [9.675, 8.362, 14.098], [4.898, 4.13, 8.937], [9.718, 1.838, 11.308], [6.743, 2.852, 5.815], [3.355, 4.049, 6.397], [0.928, 3.676, 12.205], [0.94, 9.397, 7.647], [4.732, 4.597, 5.709], [8.635, 9.6, 5.796], [7.466, 8.612, 9.712], [5.005, 10.11, 22.467], [6.345, 1.354, 20.354], [1.099, 8.44, 20.409], [6.342, 4.928, 20.444], [10.21, 4.894, 19.035], [7.774, 1.364, 24.227], [2.476, 10.108, 22.261], [1.234, 3.111, 23.85], [7.774, 8.366, 24.239], [4.448, 4.932, 16.928], [7.773, 4.859, 24.233], [5.33, 4.864, 24.276], [4.966, 1.491, 18.824], [5.33, 8.358, 24.278], [5.009, 3.113, 22.462], [5.802, 8.838, 16.806], [3.368, 5.336, 14.215], [8.876, 4.89, 20.603], [3.583, 4.781, 20.644], [3.668, 8.326, 20.558], [6.479, 3.111, 23.856], [10.252, 10.11, 22.47], [4.829, 4.812, 19.028], [1.083, 4.858, 20.505], [7.458, 3.162, 20.157], [5.332, 1.363, 24.278], [7.725, 6.619, 22.278], [6.477, 10.11, 23.859], [10.169, 1.463, 16.819], [3.62, 6.522, 18.827], [10.107, 1.544, 18.892], [1.228, 6.611, 23.852], [2.238, 3.062, 20.154], [2.466, 10.052, 20.11], [1.17, 1.176, 20.099], [3.891, 8.361, 22.747], [6.473, 6.612, 23.859], [0.852, 6.587, 18.678], [5.195, 3.607, 14.743], [9.138, 8.362, 22.76], [3.617, 3.071, 18.686], [7.723, 10.112, 22.274], [7.474, 6.657, 20.08], [5.008, 6.613, 22.459], [10.586, 4.865, 24.28], [8.843, 3.185, 18.659], [2.527, 8.364, 24.225], [8.883, 1.456, 20.594], [10.254, 6.614, 22.466], [2.193, 6.624, 20.219], [7.645, 10.192, 20.103], [3.636, 1.366, 20.584], [3.894, 4.862, 22.744], [4.055, 10.104, 18.768], [6.147, 3.24, 18.546], [2.48, 3.113, 22.261], [6.413, 8.533, 19.832], [2.527, 4.858, 24.218], [4.777, 8.156, 18.626], [3.896, 1.361, 22.744], [9.142, 4.863, 22.759], [10.587, 1.362, 24.279], [10.256, 3.115, 22.466], [1.232, 10.108, 23.851], [8.839, 8.323, 20.594], [9.144, 1.362, 22.756], [2.527, 1.359, 24.215], [6.13, 6.422, 18.391], [10.189, 8.28, 18.932], [2.478, 6.617, 22.265], [10.585, 8.359, 24.283], [7.729, 3.117, 22.272], [9.119, 2.451, 15.752], [8.063, 7.195, 15.824], [3.942, 1.41, 14.331], [5.094, 4.467, 12.236], [6.878, 5.405, 16.278], [3.322, 8.197, 16.878], [1.402, 9.571, 18.191], [5.862, 10.48, 14.555], [4.983, 1.094, 16.677], [1.634, 7.991, 14.809], [9.593, 2.147, 14.095], [7.308, 3.106, 11.805], [5.18, 8.384, 13.415], [9.265, 10.132, 18.831], [8.858, 6.579, 18.634], [5.815, 6.158, 14.258], [8.177, 9.814, 15.755], [2.782, 5.398, 11.681], [7.564, 1.221, 12.976], [6.438, 10.442, 16.381], [1.821, 8.987, 16.423], [3.024, 4.543, 15.858], [1.607, 5.278, 16.479], [0.848, 3.219, 18.648], [2.565, 2.856, 15.608], [10.304, 8.476, 16.672]]}, "notes_on_the_results": {"known_limit": "Where our DFT code holds a lanthanide's 4f shell in the core, it uses pslibrary's PAW files with an added f projector. That projector was set by agreement with VASP, so a repeat in VASP isn't wholly independent. "}, "run_times": ["melt and quench of 2 cells with the learned potential PET-MAD, 64 runs (170 atoms): 2,576 to 5,684 s each on 4 vCPUs (AMD EPYC, Intel Xeon).", "r²SCAN relaxation in our DFT code, 128 runs (170 atoms): 158 to 1,750 s each on 16 vCPUs (AMD EPYC, Intel Xeon).", "HSE06 single point in our DFT code, 4 runs (170 atoms): 580 to 999 s each on 16 vCPUs (AMD EPYC, Intel Xeon)."]}